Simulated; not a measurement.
{"formula": "BiVO4", "space_group": "I4_1/amd", "property": "relaxed structure and ground state", "method": {"name": "optB86b-vdW", "program": "VASP 6.6.1", "in_general": "The crystal is relaxed with density functional theory in VASP, a plane-wave PAW code, using optB86b-vdW, a nonlocal van der Waals functional, with spin. DFT starts from a learned potential's guess (PET-MAD or PET-OMat) where that lies near the starting structure, and from the starting structure too where the guess goes far. A few collinear magnetic orders are tried wherever a moment survives, and the relaxation keeps the starting symmetry unless such an order lowers it. All this is at 0 K, for perfectly ordered crystals, without zero-point energy, spin–orbit coupling or a Hubbard U. VASP gives the energies, forces and stresses, and our own optimiser moves the atoms and the cell, with the stress corrected for the finite cutoff.", "caveats": ["Spin–orbit coupling, which is left out, may narrow this gap. In our tests on 266 insulators with bismuth, pooled over methods from PBE and r²SCAN to hybrids and G₀W₀, it took 0.45 eV off the gap in the median, and up to 1.7."]}, "structure": {"origin_choice": 2, "cell": {"a": 7.326, "c": 6.458}, "sites": [["Bi", "4a", 0, 0.75, 0.125], ["V", "4b", 0, 0.25, 0.375], ["O", "16h", 0, 0.0684, 0.2059]], "relaxed_in": "optB86b-vdW", "starting_structure": "a measured one from the Crystallography Open Database", "before_relaxation": {"space_group": "I4_1/amd", "origin_choice": 2, "cell": {"a": 7.303, "c": 6.584}, "sites": [["Bi", "4a", 0, 0.75, 0.125], ["V", "4b", 0, 0.25, 0.375], ["O", "16h", 0, 0.072, 0.208]]}}, "values": {"volume_Å3_per_atom": 14.44, "density_g_per_cm3": 6.21, "formation_energy_eV_per_atom": -2.107, "band_gap_eV": 2.59, "least_direct_gap_eV": 2.59, "magnetic_order": "none"}, "measured": ["Measured at an unlisted temperature: a = 7.303 Å and c = 6.584 Å (Neues Jahrbuch für Mineralogie, Monatshefte, page 151, 1981; COD 9011741). The relaxed volume is 1.3% smaller. In the measured cell, the relaxed fractional coordinates put every atom within 0.03 Å of its measured place."], "notes_on_the_results": {"notes": ["Relaxed BiVO₄: space group I4_1/amd, 12 atoms in the primitive cell, 14.44 Å³ per atom, 6.21 g/cm³", "Neighbours: Bi has 8 O (4 at 2.39 and 4 at 2.52 Å) [distorted BiO₈ triangular dodecahedron]. V has 4 O at 1.72 Å [VO₄ tetrahedron, angles 101 to 114°]. O has 1 V at 1.72 Å and 2 Bi at 2.39 and 2.52 Å. The shortest Bi–V distance is 3.23 Å.", "Formation energy: −2.107 eV per atom, from rhombohedral Bi (space group R-3m), bcc V (space group Im-3m) and O₂ molecules.", "Magnetism: no moments survive from a start with parallel spins.", "Band gap (optB86b-vdW): 2.59 eV, direct, at a point near k = (0.03, 0, 0.66). Spin–orbit coupling, which is left out, may narrow this gap. In our tests on 266 insulators with bismuth, pooled over methods from PBE and r²SCAN to hybrids and G₀W₀, it took 0.45 eV off the gap in the median, and up to 1.7. Here k is in the reciprocal axes of the conventional cell."]}, "run_times": {"this_calculation": ["VASP, optB86b-vdW single point, 2 runs (12 atoms): 41 s (3×3×3 k-mesh, spin-polarised, light settings) and 89 s (5×5×5 k-mesh) on 16 vCPUs (AMD EPYC).", "The learned potential PET-OMat, finite-difference Hessian to precondition DFT's relaxation (12 atoms): 10 s on 4 vCPUs (AMD EPYC).", "VASP, optB86b-vdW relaxation (12 atoms, 3×3×3 k-mesh, 4 steps): 1.8 min on 16 vCPUs (Intel Xeon).", "VASP, optB86b-vdW single point with band energies (12 atoms, 4×4×4 k-mesh, bands at 202 k-points): 6.3 min on 16 vCPUs (AMD EPYC).", "Together these used 2.8 vCPU-hours."]}}